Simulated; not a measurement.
{"molecule": "Si(NMe2)(OMe)", "what": "How (dimethylamido)(methoxo)silicon ionises, takes up an electron and breaks into ions, in the gas", "formula": "C3H9NOSi", "ligands": {"NMe2": "dimethylamido", "OMe": "methoxo"}, "about": "Each species is calculated as one molecule in vacuum, in its lowest form found. Molecules are chosen to fill series, and some have never been made.", "series": ["The ions of Si(OMe)X, in the gas", "The ions of Si(NMe2)X, in the gas", "The ions of Si(NMe2)ₙ(OMe), in the gas", "The ions of Si(NMe2)₂₋ₙ(OMe)ₙ, in the gas", "The ions of Si(NMe2)(OMe)ₙ, in the gas", "Ions by the loss of X from Si(OMe)X, in the gas", "Ions by the loss of NMe2 from Si(NMe2)X, in the gas", "Ions by the loss of NMe2 from Si(NMe2)ₙ(OMe), in the gas", "Ions by the loss of NMe2 from Si(NMe2)(OMe)ₙ, in the gas", "Ions by the loss of OMe from Si(OMe)X, in the gas", "Ions by the loss of X from Si(NMe2)X, in the gas", "Ions by the loss of OMe from Si(NMe2)ₙ(OMe), in the gas", "Ions by the loss of OMe from Si(NMe2)(OMe)ₙ, in the gas"], "method": {"program": "PySCF 2.15.1, with density fitting. Our own code converges most of its orbitals, by direct minimisation, moves the atoms, and does some of its sums in a faster order.", "structures": "Relaxed in ωB97X-D3(BJ) and def2-TZVP (def2-SVP on C and H past 12 atoms), with core potentials beyond Kr, and with diffuse s and p functions for an anion. Differences of its forces gave the harmonic vibrations. Hirshfeld's charges and spins rest on spherical, spin-restricted Hartree–Fock atoms in their ground configurations, with fractional fillings.", "search": "A neutral's shapes, conformers and spins were searched with the learned potential OrbMol-v2, and then with DFT. Each ion was relaxed in its likely spins, first in def2-SVP, from the neutral's structure, from forms that the potential proposed and, with up to 8 atoms, from stretched and bent ones. NMe2⁺ also started with a hydrogen moved on to the radical's N, O or S. An ion is given in the lowest form that any start reached, even if its bonds changed. Other isomers weren't searched for, and may lie lower.", "energies": "Differences of single points on those structures, with all electrons and scalar relativity (X2C), in x2c-TZVPPall with diffuse s, p and d functions (on H, x2c-TZVPall with a diffuse s). Each electronic state is the lowest found in ωB97X-D3(BJ), and the other methods start from it. Open shells are unrestricted, and so is a singlet where that was found to lower it. The main method is ωB97M-V, whose VV10 term is added after convergence, and B2GP-PLYP is a double hybrid. Each species has the spin that is lowest in ωB97M-V, unless all three other functionals put another lower. PBE0, and r²SCAN more so, tend to spread a hole or an extra electron too widely, which makes such ions too stable. An anion counts only if it holds its electron, in ωB97M-V and at its own structure, since the energy of one that doesn't depends on the basis.", "CCSD(T)": "On BHandHLYP's determinant of the same state, in x2c-QZVPPall with diffuse s to f functions (on H, x2c-TZVPPall with diffuse s and p). The empty orbitals are cut to the natural ones with fillings over about 10⁻⁴, and MP2 adds the rest. The valence is correlated, with the outer core of groups 1 to 12 and the filled d shell of groups 13 and 14. It isn't extrapolated to a complete basis.", "shared_terms": "Every method's value includes the same spin–orbit shift, from two-component X2C with Boettger's screening, in a split-valence basis, with 30% exact and 70% non-collinear Slater exchange, whose spin part is scaled where a transition metal's spin would otherwise change. In tests that scaling itself lowered a state by up to 0.14 eV (2% of an ionisation energy), and which states had it isn't recorded. The shift can also miss much of a degenerate level's lowering, which matters most in small radicals of heavy metals. Adiabatic values and thresholds are for 0 K, with the same unscaled zero-point energies. Vertical ones have none. An affinity is positive where the anion lies below the neutral.", "neutrals_whose_search_was_refined_in_PBE0-D3(BJ)_in_dft": ["NMe2", "Si(NMe2)", "OCH3"]}, "checks_against_measurements": ["On 58 measured vertical ionisation energies of main-group molecules (all closed-shell, and mostly halides, hydrides and organics), ωB97M-V is off by a mean of 0.14 eV (1.3%), which passes the limit of 3% that was set beforehand, as do its trends. It had no case like this one, so this counts as unchecked.", "On 34 measured adiabatic ionisation energies of main-group molecules (mostly small hydrides, halides and alkyls, and none of Ga, In, Sn or Zn), ωB97M-V is off by a mean of 0.16 eV (1.6%), which passes the limit of 3% that was set beforehand, as do its trends. It had no case like this one, so this counts as unchecked.", "On 16 measured thresholds of dissociative ionisation (of halomethanes, three hydrides and three carbonyls), ωB97M-V is off by a mean of 0.25 eV (2.1%), which passes the limit of 3% that was set beforehand, as do its trends. It had no case like this one, so this counts as unchecked.", "Vertical affinities and the other thresholds have no check of their own."], "check_of_the_search": "120 of these molecules, of up to 25 atoms, were drawn at random and calculated again from other starts, with twice the search. Of 63 main-group ones, 59 kept their ionisation energies and adiabatic affinity within 0.05 eV (about 0.5% of an ionisation energy), and in 1 a value changed by over 0.2 eV or only one search found the ion. Of 57 with a transition metal, 54 kept their ionisation energies and adiabatic affinity within 0.05 eV (about 0.5% of an ionisation energy), and in none a value changed by over 0.2 eV or only one search found the ion.", "check_in_a_second_code": "Psi4 1.11 repeated ωB97M-V's single points for 56 small molecules drawn at random, from its own first guess and with no search for the electronic state. Of 99 adiabatic ionisation energies and affinities, 88 agree within 0.02 eV (about 0.2% of an ionisation energy, or 1% of an affinity), and 9 differ by over 0.1 eV. In 8 of those Psi4's total energies are the higher, as they would be if it stopped in a higher state. The median difference is 0.3 meV. ", "doubts": ["Some of these results are doubtful; see the notes after them."], "ionisation": {"vertical_ionisation_energy": {"eV": {"ωB97M-V": 8.66, "PBE0-D3(BJ)": 8.44, "r²SCAN-D4": 8.3, "B2GP-PLYP-D3(BJ)": 8.49, "CCSD(T)": 8.63}, "agreement": "They agree on its sign, and span 0.36 eV (4% of ωB97M-V's).", "of_which_eV": {"spin–orbit": 0.0}}, "adiabatic_ionisation_energy": {"eV": {"ωB97M-V": 8.12, "PBE0-D3(BJ)": 7.91, "r²SCAN-D4": 7.79, "B2GP-PLYP-D3(BJ)": 7.93, "CCSD(T)": 8.08}, "agreement": "They agree on its sign, and span 0.33 eV (4% of ωB97M-V's).", "of_which_eV": {"zero-point": 0.01, "spin–orbit": 0.0}}, "the_ion's_relaxation_from_the_neutral's_structure_in_ωB97M-V_eV": -0.55, "the_orbital_that_is_emptied_in_ωB97M-V": {"percent_on": {"Si 3s": 37, "Si 3p": 33, "O 2p": 15, "N 2p": 5, "C 2p": 4}, "rms_radius_Å": 1.6, "without_that_electron_it_is_a": "doublet"}}, "attachment": {"notes": ["At the neutral's structure, Si(NMe2)(OMe)⁻ isn't bound in these calculations, so no vertical affinity is given.", "The lowest form found of Si(NMe2)(OMe)⁻ doesn't hold its electron in ωB97M-V."]}, "breaking": {"a_threshold_is": "The least energy that an electron has to bring, for two parts at rest in their lowest forms. An ion can appear later than that, since no barrier or rate of breaking is calculated, and attachment happens only at the molecule's resonances, which aren't calculated either. A negative threshold means that the step gives out energy. To break a bond into neutrals or an ion pair, an electron usually has to excite the molecule first, which can take several eV more than the energy given. Only the breaks that are listed were calculated, and another, such as one within a ligand or the loss of H2 or HX, may need less.", "breaks": [{"parts": [{"species": "Si(OMe)", "name": "methoxosilicon", "spins": {"Si(OMe)": "doublet", "Si(OMe)⁺": "singlet", "Si(OMe)⁻": "triplet"}, "in_ωB97M-V_eV": {"adiabatic ionisation energy": 6.03, "adiabatic electron affinity": 0.36}}, {"species": "NMe2", "name": "dimethylaminyl radical", "spins": {"NMe2": "doublet", "NMe2⁺": "singlet", "NMe2⁻": "singlet"}, "in_ωB97M-V_eV": {"adiabatic ionisation energy, to NMe2⁺ (rearranged)": 5.76, "adiabatic electron affinity": 0.47}, "notes": ["NMe2⁺ has 1 stretched or broken C–H bond (1.97 Å) and 1 new N–H contact at a bonding distance (1.02 Å).", "In the search's def2-SVP, the lowest form with the neutral's bonds is a triplet 3.2 eV higher, which may not be a minimum."]}], "thresholds": [{"bond dissociation energy at 0 K": "Si(NMe2)(OMe) → Si(OMe) + NMe2", "eV": {"ωB97M-V": 4.0, "PBE0-D3(BJ)": 3.81, "r²SCAN-D4": 3.73, "B2GP-PLYP-D3(BJ)": 3.95, "CCSD(T)": 4.01}, "agreement": "They agree on its sign, and span 0.28 eV (7% of ωB97M-V's).", "of_which_eV": {"zero-point": -0.18, "spin–orbit": 0.0}}, {"dissociative ionisation": "e⁻ + Si(NMe2)(OMe) → Si(OMe)⁺ + NMe2 + 2 e⁻", "eV": {"ωB97M-V": 10.03, "PBE0-D3(BJ)": 10.16, "r²SCAN-D4": 10.1, "B2GP-PLYP-D3(BJ)": 10.1, "CCSD(T)": 10.22}, "agreement": "They agree on its sign, and span 0.19 eV (2% of ωB97M-V's).", "of_which_eV": {"zero-point": -0.16, "spin–orbit": 0.0}, "dissociation_energy_of_Si(NMe2)(OMe)⁺_into_these_in_ωB97M-V_eV": 1.91}, {"dissociative ionisation": "e⁻ + Si(NMe2)(OMe) → Si(OMe) + NMe2⁺ (rearranged) + 2 e⁻", "eV": {"ωB97M-V": 9.76, "PBE0-D3(BJ)": 9.7, "r²SCAN-D4": 9.72, "B2GP-PLYP-D3(BJ)": 9.68, "CCSD(T)": 9.75}, "agreement": "They agree on its sign, and span 0.08 eV (1% of ωB97M-V's).", "of_which_eV": {"zero-point": -0.03, "spin–orbit": 0.0}, "dissociation_energy_of_Si(NMe2)(OMe)⁺_into_these_in_ωB97M-V_eV": 1.64}, {"dissociative attachment": "e⁻ + Si(NMe2)(OMe) → Si(OMe)⁻ + NMe2", "eV": {"ωB97M-V": 3.64, "PBE0-D3(BJ)": 3.24, "r²SCAN-D4": 3.09, "B2GP-PLYP-D3(BJ)": 3.57, "CCSD(T)": 3.55}, "agreement": "They agree on its sign, and span 0.55 eV (15% of ωB97M-V's).", "of_which_eV": {"zero-point": -0.21, "spin–orbit": 0.0}}, {"dissociative attachment": "e⁻ + Si(NMe2)(OMe) → Si(OMe) + NMe2⁻", "eV": {"ωB97M-V": 3.53, "PBE0-D3(BJ)": 3.41, "r²SCAN-D4": 3.33, "B2GP-PLYP-D3(BJ)": 3.49, "CCSD(T)": 3.5}, "agreement": "They agree on its sign, and span 0.20 eV (6% of ωB97M-V's).", "of_which_eV": {"zero-point": -0.25, "spin–orbit": 0.0}}, {"ion pair": "e⁻ + Si(NMe2)(OMe) → Si(OMe)⁻ + NMe2⁺ (rearranged) + e⁻", "eV": {"ωB97M-V": 9.39, "PBE0-D3(BJ)": 9.13, "r²SCAN-D4": 9.08, "B2GP-PLYP-D3(BJ)": 9.3, "CCSD(T)": 9.29}, "agreement": "They agree on its sign, and span 0.31 eV (3% of ωB97M-V's).", "of_which_eV": {"zero-point": -0.06, "spin–orbit": 0.0}}]}, {"parts": [{"species": "Si(NMe2)", "name": "(dimethylamido)silicon", "spins": {"Si(NMe2)": "doublet", "Si(NMe2)⁺": "singlet", "Si(NMe2)⁻": "triplet"}, "in_ωB97M-V_eV": {"adiabatic ionisation energy": 6.23, "adiabatic electron affinity": 0.05}}, {"species": "OCH3", "name": "methoxy radical", "spins": {"OCH3": "doublet", "OCH3⁺": "singlet", "OCH3⁻": "singlet"}, "in_ωB97M-V_eV": {"adiabatic ionisation energy, to OCH3⁺ (rearranged)": 7.17, "adiabatic electron affinity": 1.46}, "notes": ["OCH3⁺ has 1 stretched or broken C–H bond (1.89 Å) and 1 new O–H contact at a bonding distance (0.98 Å).", "In the search's def2-SVP, the lowest form with the neutral's bonds is a triplet 3.5 eV higher, which may not be a minimum."]}], "thresholds": [{"bond dissociation energy at 0 K": "Si(NMe2)(OMe) → Si(NMe2) + OCH3", "eV": {"ωB97M-V": 4.6, "PBE0-D3(BJ)": 4.32, "r²SCAN-D4": 4.3, "B2GP-PLYP-D3(BJ)": 4.56, "CCSD(T)": 4.61}, "agreement": "They agree on its sign, and span 0.31 eV (7% of ωB97M-V's).", "of_which_eV": {"zero-point": -0.18, "spin–orbit": 0.0}}, {"dissociative ionisation": "e⁻ + Si(NMe2)(OMe) → Si(NMe2)⁺ + OCH3 + 2 e⁻", "eV": {"ωB97M-V": 10.84, "PBE0-D3(BJ)": 10.86, "r²SCAN-D4": 10.88, "B2GP-PLYP-D3(BJ)": 10.91, "CCSD(T)": 11.02}, "agreement": "They agree on its sign, and span 0.18 eV (2% of ωB97M-V's).", "of_which_eV": {"zero-point": -0.18, "spin–orbit": 0.0}, "dissociation_energy_of_Si(NMe2)(OMe)⁺_into_these_in_ωB97M-V_eV": 2.72}, {"dissociative ionisation": "e⁻ + Si(NMe2)(OMe) → Si(NMe2) + OCH3⁺ (rearranged) + 2 e⁻", "eV": {"ωB97M-V": 11.78, "PBE0-D3(BJ)": 11.69, "r²SCAN-D4": 11.74, "B2GP-PLYP-D3(BJ)": 11.73, "CCSD(T)": 11.75}, "agreement": "They agree on its sign, and span 0.09 eV (1% of ωB97M-V's).", "of_which_eV": {"zero-point": -0.06, "spin–orbit": 0.0}, "dissociation_energy_of_Si(NMe2)(OMe)⁺_into_these_in_ωB97M-V_eV": 3.66}, {"dissociative attachment": "e⁻ + Si(NMe2)(OMe) → Si(NMe2)⁻ + OCH3", "eV": {"ωB97M-V": 4.55, "PBE0-D3(BJ)": 4.09, "r²SCAN-D4": 4.0, "B2GP-PLYP-D3(BJ)": 4.49, "CCSD(T)": 4.48}, "agreement": "They agree on its sign, and span 0.55 eV (12% of ωB97M-V's).", "of_which_eV": {"zero-point": -0.24, "spin–orbit": 0.0}}, {"dissociative attachment": "e⁻ + Si(NMe2)(OMe) → Si(NMe2) + OCH3⁻", "eV": {"ωB97M-V": 3.14, "PBE0-D3(BJ)": 2.95, "r²SCAN-D4": 2.91, "B2GP-PLYP-D3(BJ)": 3.06, "CCSD(T)": 3.07}, "agreement": "They agree on its sign, and span 0.23 eV (7% of ωB97M-V's).", "of_which_eV": {"zero-point": -0.21, "spin–orbit": 0.0}}, {"ion pair": "e⁻ + Si(NMe2)(OMe) → Si(NMe2)⁺ + OCH3⁻ + e⁻", "eV": {"ωB97M-V": 9.38, "PBE0-D3(BJ)": 9.48, "r²SCAN-D4": 9.49, "B2GP-PLYP-D3(BJ)": 9.41, "CCSD(T)": 9.47}, "agreement": "They agree on its sign, and span 0.11 eV (1% of ωB97M-V's).", "of_which_eV": {"zero-point": -0.21, "spin–orbit": 0.0}}]}], "notes": ["In ωB97M-V the lowest dissociative ionisation here is e⁻ + Si(NMe2)(OMe) → Si(OMe) + NMe2⁺ (rearranged) + 2 e⁻, at 9.76 eV. It's the lowest in the other methods too.", "Of the thresholds given, the lowest whose ion keeps its own bonds is e⁻ + Si(NMe2)(OMe) → Si(OMe)⁺ + NMe2 + 2 e⁻, at 10.03 eV.", "In ωB97M-V the lowest dissociative attachment here is e⁻ + Si(NMe2)(OMe) → Si(NMe2) + OCH3⁻, at 3.14 eV. It's the lowest in the other methods too."]}, "structures": [{"species": "Si(NMe2)(OMe)", "spin": "singlet", "spins_relaxed": ["singlet", "triplet"], "starts_relaxed": {"by the learned potential": 38, "by DFT": 2}, "in_ωB97X-D3(BJ)": {"parts": [{"part": "Si", "count": 1, "Hirshfeld_charge_e": 0.21}, {"part": "NMe2", "count": 1, "distances_Å": {"Si–N": 1.709}, "Hirshfeld_charge_e": -0.06}, {"part": "OMe", "count": 1, "distances_Å": {"Si–O": 1.664}, "Hirshfeld_charge_e": -0.15}], "angles_degrees": {"N–Si–O": [100]}, "zero_point_energy_eV": 3.44, "atoms_Å": "Si 0.000 0.000 0.000; C -2.713 -0.085 0.182; N -1.446 -0.323 0.853; C -1.589 -0.824 2.209; H -2.537 0.289 -0.839; H -3.318 0.666 0.723; H -3.309 -1.013 0.110; H -2.140 -1.782 2.217; H -0.600 -0.982 2.656; H -2.152 -0.108 2.835; C 2.510 -0.328 0.924; O 1.116 -0.418 1.161; H 2.971 -1.323 1.040; H 2.734 0.044 -0.093; H 2.968 0.358 1.655"}}, {"species": "Si(NMe2)(OMe)⁺", "spin": "doublet", "⟨S²⟩_in_ωB97M-V": 0.75, "starts_relaxed": {"by the learned potential": 24, "by DFT": 2}, "in_ωB97X-D3(BJ)": {"parts": [{"part": "Si", "count": 1, "Hirshfeld_charge_e": 0.69, "Hirshfeld_spin": 0.75}, {"part": "NMe2", "count": 1, "distances_Å": {"Si–N": 1.644}, "Hirshfeld_charge_e": 0.23, "Hirshfeld_spin": 0.11}, {"part": "OMe", "count": 1, "distances_Å": {"Si–O": 1.575}, "Hirshfeld_charge_e": 0.08, "Hirshfeld_spin": 0.14}], "angles_degrees": {"N–Si–O": [119]}, "zero_point_energy_eV": 3.451, "atoms_Å": "Si 0.000 0.000 0.000; C -2.715 -0.011 -0.024; N -1.461 -0.268 0.704; C -1.619 -0.773 2.079; H -2.506 0.361 -1.038; H -3.307 0.744 0.514; H -3.296 -0.942 -0.102; H -2.171 -1.724 2.056; H -0.639 -0.936 2.545; H -2.183 -0.038 2.673; C 2.747 -0.227 0.679; O 1.308 -0.294 0.826; H 3.139 -1.240 0.832; H 3.013 0.141 -0.321; H 3.125 0.453 1.452"}}], "notes_on_the_results": {"doubts": ["The singlet of Si(NMe2)⁻ lies too close to its triplet to be sure of its spin."]}, "run_times": ["search over shapes, conformers and spins, with the learned potential OrbMol-v2, 2 runs (6 to 15 atoms): 20 to 66 s each on 4 vCPUs (AMD EPYC).", "ωB97X-D3(BJ) relaxations of a neutral species, with its vibrations, and its single points in four functionals and with spin–orbit coupling, and its ions at that structure, its Hartree–Fock orbitals and its dipole in small fields, in PySCF (15 atoms): 296 s on 8 vCPUs (AMD EPYC).", "CCSD(T) in a quadruple-zeta basis, in PySCF, 3 runs (15 atoms): 322 to 1,308 s each on 16 vCPUs (AMD EPYC).", "search over the ions' shapes, conformers and spins, with the learned potential OrbMol-v2, 5 runs (5 to 15 atoms): 23 to 78 s each on 4 vCPUs (AMD EPYC).", "ωB97X-D3(BJ) relaxations of a cation, with its vibrations, and its single points in four functionals and with spin–orbit coupling, in PySCF (15 atoms): 355 s on 8 vCPUs (Intel Xeon).", "ωB97X-D3(BJ) relaxations of an anion, in PySCF (15 atoms): 580 s on 8 vCPUs (Intel Xeon).", "ωB97X-D3(BJ) relaxations of a neutral species, with its vibrations, and its single points in four functionals and with spin–orbit coupling, and its ions at that structure, its Hartree–Fock orbitals and its dipole in small fields, in PySCF, 4 runs (5 to 10 atoms): 64 to 574 s each on 4 vCPUs (AMD EPYC).", "CCSD(T) in a quadruple-zeta basis, in PySCF, 9 runs (5 to 9 atoms): 11 to 250 s each on 4 vCPUs (AMD EPYC, Intel Xeon).", "ωB97X-D3(BJ) relaxations of a cation, with its vibrations, and its single points in four functionals and with spin–orbit coupling, in PySCF, 4 runs (5 to 10 atoms): 71 to 230 s each on 4 vCPUs (AMD EPYC, Intel Xeon).", "ωB97X-D3(BJ) relaxations of an anion, with its vibrations, and its single points in four functionals and with spin–orbit coupling, in PySCF, 4 runs (5 to 10 atoms): 70 to 624 s each on 4 vCPUs (AMD EPYC).", "CCSD(T) in a quadruple-zeta basis, in PySCF, 3 runs (10 atoms): 72 to 318 s each on 8 vCPUs (AMD EPYC)."]}